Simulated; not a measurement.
{"material": "amorphous SiO₂/largely crystalline HfO₂ with an oxide layer of Pr", "family": "dipole layers between amorphous silica and largely crystalline hafnia", "design": {"dopant": "Pr", "codopant": null, "share": 50}, "added_cations_1e14_per_cm2": {"Pr": 7.26}, "method": "Learned potentials made this structure. NEP89 quenched the two films, and PET-MAD relaxed them, and then, with every mass set to 25 u, melted the middle of the stack at 5000 K, held it at 3200 K for 4.5 ps, cooled it to 1400 K in 9 ps and then to 100 K, and relaxed it. r²SCAN in our DFT code at 500 eV (PAW, Γ point, dipole correction) then relaxed it for up to 12 steps, towards 0.12 eV/Å. Atoms tagged 0 stayed where the potentials put them, and those tagged 2 moved as one body. The undoped stacks' and crystalline oxides' values were calculated beforehand in our DFT code, with the same PAW files. A threshold shift is the vacuum step of a blank, which is the same stack with a layer of HfO₂, less this stack's. The learned potential is poor for open 4f shells, so it melted La in place of Pr, and only the DFT relaxation tells the two apart. There Pr is trivalent, with its 4f electrons held in the core, so their levels are left out of the gap.", "check_against_measurements": "This method missed its check: for six elements, differences between mean shifts were 0.32 V off, where 0.25 was allowed and predicting no change gives 0.44. That supports a large change's direction, and not its size. The other quantities are unchecked. No measured shift was compared for Pr.", "limits": "There is no silicon channel, gate metal or fixed charge, and the layer was put at the interface by hand. The potentials have no explicit long-range electrostatics. PET-MAD's energies favour large dipoles more than r²SCAN's do, so it probably exaggerates differences between layers. The slab's free faces can set its gap. The melt's height is fixed by an assumed volume for each oxide, which the added thickness mostly repeats.", "note": "This is one small glass. Its step scatters from glass to glass by 0.6 to 1.2 V, depending on the layer, so only the mean of many is a prediction. A state's shares are as our DFT code divides it among the atoms, and another division would give other shares.", "caution": "Some of these results are doubtful; see the notes after them.", "zero_of_the_shifts": "The blank only adds HfO₂ to HfO₂, which should shift nothing, yet its vacuum step lies 0.26 ± 0.05 V from that of the stack with no layer, for an unknown cause. So the zero of these shifts is unsure by about that much, and those from the blank were mostly more negative than the measured ones.", "threshold_shift_of_all_cells_V": {"mean": -0.682, "standard_error": 0.071, "cells": 128, "mean_from_the_stack_with_no_layer": -0.417}, "r2SCAN": {"vacuum_step_hafnia_less_silica_eV": -0.4, "slab_gap_eV": 3.851, "highest_filled_state_shares": {"O": 0.95, "Si": 0.01, "Hf": 0.01, "Pr": 0.04}, "lowest_empty_state_shares": {"O": 0.61, "Si": 0.28, "Hf": 0.01, "Pr": 0.1}, "threshold_shift_V": -0.83, "largest_force_left_eV_per_angstrom": 0.149, "dopants": {"Pr": {"effective_coordination_number": 5.81, "oxygen_bond_angstrom": 2.441, "share_of_its_oxygens_on_Si": 0.36, "share_of_its_oxygens_on_Hf": 0.61}}, "Si_O_Si_bridges": 42, "oxygens_on_one_Si": 11, "O_O_bonds": 0}, "structure_from_the_learned_potentials": {"cell_angstrom": [10.5, 10.5, 30.0], "elements": "O Si O O Si Si O O O O O Si O Si O Si O O Si O O O O Si Si O Si O Si O Si O O O Si Si O O Si O O O Si O Si O Si Si Si O O O Si Si O O O Si O O O O O O O Si O O O O O O O O O Hf Hf O O O O O O O O Hf O O O O O O O Hf O O O O O O Hf Hf O O O O Hf O Hf Hf O O O Hf Hf O O O O Hf O O O Hf O Hf O O O Hf Hf Hf O Hf O Hf O Hf Hf Hf Hf O O Hf Pr O O O O O Pr Pr Pr Pr O O O O O Pr O Pr O Pr", "tags": "10000011001001100010110110111100101010111001000100110000111000100000101021221112222212211222121221111221111112211112122111212222222222111122111111111111111111111111", "positions_angstrom": [[8.356, 9.348, 9.92], [5.124, 1.172, 6.504], [5.323, 3.706, 8.842], [8.865, 1.651, 6.207], [7.66, 2.62, 6.726], [10.136, 1.412, 7.177], [5.635, 2.435, 15.91], [3.892, 0.331, 10.791], [8.237, 4.099, 6.473], [4.528, 6.225, 8.848], [3.429, 5.545, 12.592], [8.641, 9.618, 8.334], [7.549, 8.554, 5.482], [4.527, 8.962, 14.782], [3.372, 10.162, 14.828], [0.167, 6.698, 8.868], [8.772, 8.165, 7.632], [3.753, 8.69, 9.309], [2.92, 9.999, 9.733], [9.89, 0.076, 8.055], [1.095, 4.813, 11.614], [5.221, 1.383, 12.909], [0.75, 8.021, 8.072], [0.704, 8.414, 11.478], [2.856, 6.892, 13.377], [2.434, 0.303, 8.368], [7.209, 8.654, 10.879], [10.289, 9.342, 12.414], [2.656, 4.409, 11.672], [3.229, 4.388, 10.17], [5.025, 7.752, 8.892], [9.002, 6.321, 5.663], [6.144, 1.75, 10.531], [10.246, 2.674, 8.205], [7.957, 6.353, 13.16], [6.013, 2.256, 9.039], [1.697, 7.522, 12.44], [3.163, 4.462, 7.444], [10.415, 2.664, 9.817], [2.985, 2.991, 12.323], [6.396, 9.884, 11.594], [3.552, 1.296, 6.124], [1.809, 5.321, 7.142], [0.245, 10.306, 18.842], [9.44, 5.14, 6.692], [1.423, 5.681, 8.695], [2.34, 0.419, 6.758], [10.176, 4.238, 12.171], [8.935, 7.883, 6.023], [7.305, 10.165, 7.609], [1.677, 9.494, 10.649], [9.526, 3.643, 10.699], [4.047, 4.688, 8.836], [1.264, 8.144, 6.522], [5.156, 1.198, 8.142], [0.493, 4.634, 6.422], [6.208, 7.818, 9.956], [5.362, 0.684, 11.506], [6.72, 5.373, 13.386], [9.471, 5.82, 8.169], [0.996, 1.225, 6.352], [10.416, 8.448, 5.619], [9.235, 5.453, 12.616], [2.024, 6.709, 6.276], [6.22, 2.295, 6.014], [6.49, 9.203, 6.561], [7.465, 2.416, 8.33], [5.609, 8.139, 7.416], [0.016, 7.328, 10.376], [2.268, 9.375, 6.235], [0.887, 1.732, 10.563], [5.518, 10.246, 5.826], [4.352, 5.032, 24.468], [0.008, 5.311, 16.946], [6.836, 10.281, 22.7], [8.311, 3.282, 24.087], [9.359, 6.787, 20.426], [8.502, 10.011, 16.108], [2.4, 1.823, 17.276], [1.586, 3.278, 22.702], [4.354, 8.53, 24.465], [6.833, 3.283, 22.705], [9.558, 3.29, 22.5], [4.354, 1.531, 24.465], [4.838, 5.095, 16.278], [5.721, 5.032, 22.995], [4.311, 10.284, 22.508], [0.179, 5.183, 20.695], [0.55, 3.198, 18.732], [1.586, 6.778, 22.704], [1.912, 1.526, 24.515], [9.606, 1.534, 24.454], [0.177, 1.441, 20.85], [0.473, 5.029, 22.987], [6.008, 9.482, 14.595], [7.166, 8.533, 24.516], [1.911, 5.026, 24.517], [5.462, 1.511, 20.878], [2.915, 4.827, 20.095], [8.184, 0.977, 19.574], [3.423, 6.443, 16.63], [0.476, 8.528, 22.984], [4.308, 6.784, 22.509], [5.538, 8.543, 20.842], [8.061, 5.458, 19.815], [0.046, 7.07, 18.816], [9.432, 10.248, 20.402], [5.067, 3.276, 18.555], [6.533, 8.314, 19.022], [0.476, 1.528, 22.984], [7.167, 1.531, 24.515], [0.292, 8.564, 20.859], [10.497, 3.114, 13.284], [1.553, 8.604, 19.108], [4.359, 3.294, 20.417], [1.912, 8.53, 24.515], [2.585, 6.853, 18.525], [6.835, 6.781, 22.705], [1.589, 10.279, 22.698], [1.152, 5.195, 18.749], [8.04, 3.164, 17.862], [5.222, 6.773, 18.774], [9.604, 5.034, 24.461], [1.471, 1.457, 19.2], [9.606, 8.53, 24.456], [8.312, 6.78, 24.088], [4.306, 3.287, 22.51], [9.559, 6.782, 22.499], [7.164, 5.031, 24.518], [3.057, 3.277, 24.094], [8.312, 10.28, 24.085], [5.723, 1.531, 22.993], [9.562, 10.282, 22.499], [3.058, 10.278, 24.091], [5.382, 5.03, 20.912], [2.137, 10.456, 16.342], [5.647, 10.061, 18.676], [3.995, 6.586, 20.352], [3.058, 6.778, 24.094], [5.724, 8.532, 22.993], [4.312, 10.305, 20.275], [8.238, 8.553, 20.128], [4.315, 8.166, 16.197], [3.998, 3.169, 16.793], [7.17, 1.112, 17.35], [3.021, 1.668, 20.369], [8.494, 7.237, 14.438], [7.73, 7.666, 12.056], [2.384, 6.427, 14.874], [4.061, 7.964, 13.546], [9.659, 7.572, 16.539], [8.94, 3.216, 20.071], [0.856, 3.455, 15.779], [5.094, 3.554, 13.774], [2.798, 10.238, 18.667], [1.313, 8.737, 16.918], [3.037, 3.201, 14.997], [7.656, 7.343, 17.648], [2.498, 4.593, 17.278], [6.812, 5.066, 17.77], [0.926, 0.914, 15.13], [8.157, 9.622, 13.993], [3.054, 8.478, 20.487], [1.667, 1.156, 12.872]]}, "structure_after_r2SCAN": {"cell_angstrom": [10.5, 10.5, 30.0], "elements": "O Si O O Si Si O O O O O Si O Si O Si O O Si O O O O Si Si O Si O Si O Si O O O Si Si O O Si O O O Si O Si O Si Si Si O O O Si Si O O O Si O O O O O O O Si O O O O O O O O O Hf Hf O O O O O O O O Hf O O O O O O O Hf O O O O O O Hf Hf O O O O Hf O Hf Hf O O O Hf Hf O O O O Hf O O O Hf O Hf O O O Hf Hf Hf O Hf O Hf O Hf Hf Hf Hf O O Hf Pr O O O O O Pr Pr Pr Pr O O O O O Pr O Pr O Pr", "tags": "10000011001001100010110110111100101010111001000100110000111000100000101021221112222212211222121221111221111112211112122111212222222222111122111111111111111111111111", "positions_angstrom": [[8.353, 9.385, 9.915], [5.124, 1.172, 6.504], [5.323, 3.706, 8.842], [8.865, 1.651, 6.207], [7.66, 2.62, 6.726], [10.136, 1.412, 7.177], [5.51, 2.346, 15.605], [3.846, 0.29, 10.772], [8.237, 4.099, 6.473], [4.528, 6.225, 8.848], [3.584, 5.717, 12.34], [8.641, 9.618, 8.334], [7.549, 8.554, 5.482], [4.596, 8.959, 14.721], [3.357, 10.082, 14.725], [0.167, 6.698, 8.868], [8.772, 8.165, 7.632], [3.753, 8.69, 9.309], [2.866, 9.974, 9.715], [9.89, 0.076, 8.055], [1.162, 4.863, 11.73], [4.985, 1.286, 12.876], [0.75, 8.021, 8.072], [0.678, 8.404, 11.422], [2.996, 6.999, 13.2], [2.434, 0.303, 8.368], [7.2, 8.672, 10.833], [10.14, 9.181, 12.334], [2.727, 4.534, 11.597], [3.101, 4.389, 10.052], [5.025, 7.752, 8.892], [9.002, 6.321, 5.663], [6.103, 1.743, 10.542], [10.246, 2.674, 8.205], [7.936, 6.297, 12.979], [6.013, 2.256, 9.039], [1.805, 7.647, 12.331], [3.163, 4.462, 7.444], [10.592, 2.648, 9.803], [3.259, 3.177, 12.208], [6.386, 9.885, 11.583], [3.552, 1.296, 6.124], [1.809, 5.321, 7.142], [0.001, 10.025, 18.455], [9.44, 5.14, 6.692], [1.423, 5.681, 8.695], [2.34, 0.419, 6.758], [10.221, 4.237, 12.152], [8.935, 7.883, 6.023], [7.305, 10.165, 7.609], [1.575, 9.5, 10.551], [9.667, 3.6, 10.675], [4.047, 4.688, 8.836], [1.264, 8.144, 6.522], [5.156, 1.198, 8.142], [0.493, 4.634, 6.422], [6.224, 7.834, 9.912], [5.307, 0.646, 11.478], [6.723, 5.289, 13.187], [9.471, 5.82, 8.169], [0.996, 1.225, 6.352], [10.416, 8.448, 5.619], [9.227, 5.458, 12.443], [2.024, 6.709, 6.276], [6.22, 2.295, 6.014], [6.49, 9.203, 6.561], [7.465, 2.416, 8.33], [5.609, 8.139, 7.416], [-0.002, 7.29, 10.363], [2.268, 9.375, 6.235], [1.169, 1.824, 10.528], [5.518, 10.246, 5.826], [4.02, 4.736, 24.033], [-0.217, 5.072, 16.603], [6.504, 9.985, 22.266], [7.979, 2.985, 23.652], [9.014, 6.475, 20.006], [8.555, 9.752, 15.972], [2.226, 1.586, 17.005], [1.255, 2.982, 22.267], [4.022, 8.234, 24.03], [6.502, 2.986, 22.27], [9.227, 2.994, 22.065], [4.023, 1.235, 24.03], [4.663, 4.848, 15.814], [5.39, 4.736, 22.56], [3.98, 9.987, 22.073], [-0.135, 4.881, 20.261], [0.324, 2.914, 18.293], [1.255, 6.482, 22.269], [1.58, 1.23, 24.08], [9.274, 1.237, 24.019], [-0.145, 1.167, 20.427], [0.141, 4.732, 22.552], [6.033, 9.628, 14.705], [6.834, 8.236, 24.081], [1.579, 4.73, 24.082], [5.172, 1.213, 20.445], [2.633, 4.517, 19.689], [7.89, 0.706, 19.152], [3.388, 6.279, 16.432], [0.144, 8.231, 22.55], [3.976, 6.487, 22.074], [5.245, 8.17, 20.351], [7.76, 5.106, 19.398], [-0.213, 6.796, 18.481], [9.11, 9.955, 19.964], [4.847, 3.046, 18.172], [6.202, 7.993, 18.508], [0.145, 1.231, 22.549], [6.835, 1.234, 24.08], [-0.045, 8.282, 20.458], [10.44, 3.146, 13.298], [1.278, 8.328, 18.793], [4.068, 3.023, 20.008], [1.58, 8.233, 24.08], [2.31, 6.584, 18.228], [6.504, 6.485, 22.27], [1.257, 9.982, 22.264], [0.897, 4.95, 18.358], [7.942, 2.84, 17.345], [4.868, 6.425, 18.25], [9.273, 4.737, 24.026], [1.204, 1.184, 18.855], [9.275, 8.233, 24.021], [7.98, 6.483, 23.654], [3.975, 2.99, 22.075], [9.227, 6.486, 22.065], [6.833, 4.735, 24.083], [2.725, 2.981, 23.659], [7.981, 9.983, 23.65], [5.392, 1.234, 22.558], [9.23, 9.986, 22.065], [2.727, 9.981, 23.656], [5.079, 4.762, 20.485], [1.951, 10.179, 16.116], [5.404, 9.799, 18.247], [3.718, 6.305, 19.942], [2.727, 6.481, 23.659], [5.393, 8.235, 22.558], [4.061, 10.033, 19.855], [7.933, 8.255, 19.61], [4.32, 8.037, 16.045], [3.763, 2.932, 16.438], [6.943, 0.782, 16.919], [2.735, 1.391, 20.016], [8.411, 7.17, 14.263], [7.692, 7.633, 11.956], [2.497, 6.453, 14.634], [4.237, 8.041, 13.389], [9.459, 7.392, 16.325], [8.748, 2.917, 19.594], [0.56, 3.091, 15.628], [5.11, 3.611, 13.625], [2.546, 9.968, 18.317], [1.153, 8.427, 16.605], [2.794, 2.771, 14.662], [7.364, 6.97, 17.237], [2.331, 4.396, 16.87], [6.614, 4.687, 17.324], [0.811, 0.645, 14.868], [8.23, 9.502, 13.808], [2.766, 8.21, 20.14], [2.253, 1.232, 12.96]]}, "notes_on_the_results": {"known_limit": "Where our DFT code holds a lanthanide's 4f shell in the core, it uses pslibrary's PAW files with an added f projector. That projector was set by agreement with VASP, so a repeat in VASP isn't wholly independent. "}, "run_times": ["melt and quench of 2 cells with the learned potential PET-MAD, 64 runs (164 atoms): 1,977 to 4,476 s each on 4 vCPUs (AMD EPYC, Intel Xeon).", "r²SCAN relaxation in our DFT code, 128 runs (164 atoms): 141 to 1,120 s each on 16 vCPUs (AMD EPYC, Intel Xeon).", "HSE06 single point in our DFT code, 4 runs (164 atoms): 504 to 854 s each on 16 vCPUs (AMD EPYC, Intel Xeon)."]}